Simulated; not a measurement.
{"formula": "Ti2Ru3As2", "space_group": "R3m", "property": "orbital make-up of the electronic states", "method": {"name": "r²SCAN, with Löwdin's projections of the states", "program": "our DFT code", "known_error": "In our tests on 61 crystals, our DFT code and VASP agreed within 0.05 eV on a centre and 1 point on a share nine times in ten, but another choice of orbitals often changes a share by 10 to 60% of itself, and typically moves a centre by 0.1 eV, or by 0.3 for an early metal's d and 0.7 for a metal's p."}, "notes": ["Our DFT code projects the states on free atoms' orbitals, made orthogonal by Löwdin's method, and our own script averages over energy, so counts and shares are approximate.", "A shell's centre is the mean energy of the middle 80% of its filled states, over all its element's atoms, and its marks are the means around their 10% and 90% points. Its count includes its share of the bonds, so a formally empty shell has one too.", "Energies are from the valence-band top, and states are counted down to −12 eV, or −17 for Ti 3d, As 4s and As 4p. A shell may have gaps between its marks, so its centre is a mean and needn't be a level. Weight in a distant band can pull a mark far out, and the centre too.", "The shares of the highest filled and the lowest empty state are means over any states that are degenerate with them. Those within 0.3 eV can differ, since a flatter band nearby can outweigh that state.", "The rest of the states lies in shells that aren't named, such as most elements' outer s, or in no orbital, as between the atoms. Most metals' empty p shells aren't projected on, so their neighbours' counts and shares take in part of that weight."], "structure": {"cell": {"a": 4.211, "c": 20.565}, "sites": [["Ti", "3a", 0, 0, 0], ["Ti", "3a", 0, 0, 0.4889], ["Ru", "3a", 0, 0, 0.1227], ["Ru", "3a", 0, 0, 0.6173], ["Ru", "3a", 0, 0, 0.8719], ["As", "3a", 0, 0, 0.2523], ["As", "3a", 0, 0, 0.7403]], "relaxed_in": "r²SCAN", "starting_structure": "a calculated one from the Open Quantum Materials Database"}, "values": {"filled_shells": {"Ti 3d": {"electrons_per_atom": 2.8, "centre_eV": -2.51, "lower_mark_eV": -5.6, "upper_mark_eV": -0.9}, "Ru 4d": {"electrons_per_atom": 7.4, "centre_eV": -2.91, "lower_mark_eV": -5.5, "upper_mark_eV": -1.2}, "As 4s": {"electrons_per_atom": 1.5, "centre_eV": -12.58, "lower_mark_eV": -13.2, "upper_mark_eV": -8.0}, "As 4p": {"electrons_per_atom": 3.6, "centre_eV": -4.98, "lower_mark_eV": -6.7, "upper_mark_eV": -1.6}}, "shares_within_0.3_eV_of_the_valence_band_top_percent": {"Ti 3d": 56, "Ru 4d": 27, "As 4p": 9, "As 4s": 1, "the rest": 8}, "shares_within_0.3_eV_of_the_conduction_band_bottom_percent": {"Ti 3d": 48, "Ru 4d": 31, "As 4p": 8, "As 4s": 6, "the rest": 8}, "shares_of_the_highest_filled_state_percent": {"Ti 3d": 63, "Ru 4d": 24, "As 4p": 5, "the rest": 8}, "shares_of_the_lowest_empty_state_percent": {"Ti 3d": 87, "Ru 4d": 9, "As 4p": 1, "the rest": 3}}, "ground_state": {"method": "r²SCAN", "program": "our DFT code", "energy_above_hull_meV_per_atom": 29, "magnetic_order": "none"}, "notes_on_the_results": {"notes": ["The remaining notes are on the crystal's structure and ground state.", "At its size, the gap in r²SCAN is typically 20 to 40% too narrow, by our tests, and can be under half the real one."]}, "run_times": {"this_property": ["Our DFT code, r²SCAN single point with density of states (7 atoms, 8×8×8 k-mesh, 16×16×16 k-mesh for the density of states): 28 s on 16 vCPUs (AMD EPYC)."]}}